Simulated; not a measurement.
{"formula": "Gd0.5Y0.5NbO4", "space_group": "C2/c", "property": "random alloy", "of": {"alloy": "Gd1-xYxNbO4", "x": 0.5}, "method": {"name": "r²SCAN on a special quasirandom cell of 96 atoms, at 0 K and without the entropy of mixing; the gap is HSE06's without spin–orbit coupling, from that cell's highest filled level to its lowest empty one", "program": "The DFT code, and icet 4.0 for the arrangement"}, "notes": ["The gap is that of one small arrangement, whose outermost levels may lie on a few atoms, so it can differ in a larger cell.", "In our tests two codes' mixing energies differed by up to 1.3 meV per atom, which here would be 0.03 eV in the interaction parameter.", "r²SCAN can choose the wrong magnetic order for an end member, or give one to a crystal that really has none.", "The distances are means over each shared site's 8 nearest atoms.", "Our list of phases has no other structure of this formula, so none was compared."], "structure": {"cell": {"a": 7.121, "b": 11.052, "c": 5.111, "beta": 131.76}, "sites": [[{"Gd": 0.5, "Y": 0.5}, "4e", 0, 0.1285, 0.25], ["Nb", "4e", 0, 0.6078, 0.25], ["O", "8f", 0.1589, 0.2902, 0.6616], ["O", "8f", 0.2458, 0.4674, 0.1989]], "relaxed_in": "r²SCAN", "starting_structure": "one between the relaxed GdNbO4 and YNbO4, both begun in the structure of GdNbO4, which is a calculated one from the Materials Project"}, "values": {"band_gap_eV": 5.25, "mixing_energy_meV_per_atom": 0.7, "interaction_parameter_eV_per_shared_site": 0.016, "formation_energy_eV_per_atom": -3.437, "net_spin_moment_μB_per_atom": 0.0, "mean_sizes_of_spin_moments_in_atomic_spheres_μB": {"Gd": 6.88}, "density_g_per_cm3": 6.2, "volume_Å3_per_atom": 12.5, "volume_above_vegards_law_percent": 0.0, "mean_nearest_neighbour_distances_Å": {"Gd–O": 2.39, "Y–O": 2.37}}, "ground_state": {"method": "r²SCAN", "program": "dft", "energy_above_hull_meV_per_atom": 1}, "notes_on_the_results": {"notes": ["The cell's spins were started in the antiferromagnetic order that was found for GdNbO4. No other start was tried, so a lower state may exist, and a real alloy's spins may be disordered. The mixing energy is taken from each end member's own lowest state, which for YNbO4 has no moments.", "The search for the arrangement kept half of the Y atoms on the sites of each direction of spin, as a random alloy has them on average. The cell is partly ordered, since its pairs' correlations miss a random alloy's by up to 1.00, so its mixing energy may differ from a random alloy's.", "The structure is the supercell's average, in GdNbO4's symmetry, and the atoms lie up to 0.03 Å from its sites. A learned potential took the relaxation's first steps, and DFT finished it.", "The formation energy is relative to hcp Y (ferromagnetic in r²SCAN, unlike the real metal; the moments lower it by about 40 meV per atom), ferromagnetic hcp Gd, bcc Nb and O₂ molecules."], "on_the_method": {"known_error": "In our tests on 35 oxides of early transition metals to which it gave over 4 eV, HSE06's gap was always wider than the measured one, mostly an edge of absorption, by 1.0 eV on average."}}, "run_times": {"this_property": ["r²SCAN single point, 11 runs: from 9 s (12 atoms, 60 k-points, spin-polarised, light settings) to 50 s (12 atoms, 256 k-points, spin-polarised) on 4 vCPUs, summing to 3.5 min.", "r²SCAN single point, 7 runs (spin-polarised): from 9 s (24 atoms, 30 k-points, light settings) to 39 min (96 atoms, 48 k-points) on 16 vCPUs, summing to 40 min.", "r²SCAN relaxation, 2 runs (12 atoms): 12 s (75 k-points, 6 steps) and 23 s (60 k-points, spin-polarised, 7 steps) on 4 vCPUs.", "r²SCAN relaxation (96 atoms, 8 k-points, spin-polarised, 5 steps): 4.7 min on 16 vCPUs (Intel Xeon).", "r²SCAN single point with band energies, 5 runs (12 atoms): from 7 s (75 k-points, bands at 27 k-points) to 2.0 min (256 k-points, bands at 111 k-points, spin-polarised) on 4 vCPUs, summing to 4.3 min.", "r²SCAN single point with band energies, 3 runs: from 10 s (12 atoms, 75 k-points, bands at 111 k-points) to 18 min (96 atoms, 48 k-points, bands at 22 k-points, spin-polarised) on 16 vCPUs, summing to 28 min.", "The learned potential PET-MAD, first guess at the structure, which DFT may not use (12 atoms): 13 s on 4 vCPUs (Intel Xeon).", "The learned potential PET-OMat, relaxations of the shaken end members, with the choice of their supercell (96 atoms): 39 s on 4 vCPUs (Intel Xeon).", "icet and the learned potential PET-OMat, search for a special quasirandom structure, and its relaxation to start DFT from, 2 runs (96 atoms): 24 to 44 s each on 4 vCPUs.", "HSE06 single point with band energies (96 atoms, 4 k-points, bands at 1 k-point, spin-polarised): 5.5 min on 32 vCPUs (Intel Xeon).", "Together these used 23 vCPU-hours.", "Its runs, timed or not, include those on its pure end members."]}}